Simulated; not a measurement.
{"formula": "Ti3GeO7", "space_group": "P2_1/m", "property": "electronic permittivity and Born charges", "method": {"name": "HSE06 perturbation theory, with the ions held, on the structure from r²SCAN+U (U = 1.4 eV on Ti)", "program": "dft", "known_error": "In our tests of HSE06 on 19 crystals without moments, the electronic permittivity was typically 2% from the measured one, and at worst 35% too low."}, "notes": ["The indices and the reflectance, at normal incidence, hold well below the gap and above the vibrations, and the polarisability is by Clausius and Mossotti's relation. A single permittivity is a mean over directions, and the single index and the reflectance follow from the mean electronic permittivity. The principal indices are listed lowest first, and the birefringence is their spread.", "Tensors have x along a and y in the plane of a and b, and a Born tensor is that of the atom at its site's listed position, with a row for each direction of the field. An element's sites are numbered in the structure's order.", "The remaining notes are on the crystal's structure and ground state.", "In our tests on oxides, the gap in r²SCAN with a U missed measured ones by 0.5 eV on average, and was about as often too wide as too narrow."], "caution": "Some of these results are doubtful; see the notes after them.", "structure": {"cell": {"a": 6.537, "b": 3.753, "c": 10.677, "beta": 96.82}, "sites": [["Ti", "2e", 0.0502, 0.25, 0.3936], ["Ti", "2e", 0.193, 0.25, 0.0642], ["Ti", "2e", 0.7417, 0.25, 0.1603], ["Ge", "2e", 0.4714, 0.25, 0.6206], ["O", "2e", 0.0639, 0.25, 0.2171], ["O", "2e", 0.2438, 0.25, 0.8803], ["O", "2e", 0.3475, 0.25, 0.4555], ["O", "2e", 0.4539, 0.25, 0.1275], ["O", "2e", 0.7451, 0.25, 0.334], ["O", "2e", 0.8565, 0.25, 0.9827], ["O", "2e", 0.9681, 0.25, 0.5738]], "relaxed_in": "r²SCAN+U (U = 1.4 eV on Ti)", "starting_structure": "a guess, made by putting other elements into another crystal's structure, and relaxing or resizing it with learned potentials"}, "values": {"electronic_permittivity": 5.4, "refractive_index": 2.32, "principal_refractive_indices": [2.29, 2.326, 2.358], "birefringence": 0.067, "reflectance_below_the_gap": 0.159, "electronic_polarisability_Å3_per_formula_unit": 18.5, "electronic_permittivity_tensor": [[5.41, 0, -0.01], [0, 5.56, 0], [-0.01, 0, 5.25]], "born_charges_e": [{"site": "Ti1", "mean": 6.26, "tensor": [[5.91, 0, 0.39], [0, 6.67, 0], [0.9, 0, 6.19]]}, {"site": "Ti2", "mean": 5.74, "tensor": [[6.33, 0, -0.33], [0, 5.15, 0], [-0.14, 0, 5.73]]}, {"site": "Ti3", "mean": 5.74, "tensor": [[5.73, 0, 0.4], [0, 6.03, 0], [0.39, 0, 5.47]]}, {"site": "Ge", "mean": 3.12, "tensor": [[2.58, 0, -0.29], [0, 3.73, 0], [-0.41, 0, 3.06]]}, {"site": "O1", "mean": -3.07, "tensor": [[-3.17, 0, 1.27], [0, -1.07, 0], [0.83, 0, -4.97]]}, {"site": "O2", "mean": -3.01, "tensor": [[-1.36, 0, 0.49], [0, -5.05, 0], [0.44, 0, -2.63]]}, {"site": "O3", "mean": -2.9, "tensor": [[-3.55, 0, -0.64], [0, -2.3, 0], [-0.89, 0, -2.86]]}, {"site": "O4", "mean": -2.84, "tensor": [[-5.71, 0, -1.49], [0, -1.11, 0], [-1.63, 0, -1.71]]}, {"site": "O5", "mean": -2.99, "tensor": [[-3.1, 0, -0.32], [0, -2.23, 0], [0, 0, -3.65]]}, {"site": "O6", "mean": -2.88, "tensor": [[-2.11, 0, 0.08], [0, -4.24, 0], [0.11, 0, -2.29]]}, {"site": "O7", "mean": -3.16, "tensor": [[-1.56, 0, 0.43], [0, -5.58, 0], [0.38, 0, -2.34]]}]}, "ground_state": {"method": "r²SCAN+U", "program": "dft", "energy_above_hull_meV_per_atom": 83, "magnetic_order": "none"}, "notes_on_the_results": {"notes": ["The structure's stability wasn't tested in HSE06. In r²SCAN+U a vibration at Γ is imaginary, at 160i cm⁻¹."]}, "run_times": {"this_property": ["HSE06 single point (22 atoms, 18 k-points): 19 s on 16 vCPUs (AMD EPYC).", "HSE06 DFPT permittivity and Born charges with their ground state (22 atoms, 18 k-points, further k-points of its own for the field's response): 90 s on 16 vCPUs (AMD EPYC).", "Together these used 29 vCPU-minutes."]}}